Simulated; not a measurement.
{"formula": "MgZn", "space_group": "Cmcm", "property": "relaxed structure and formation energy", "method": {"name": "r²SCAN", "program": "dft", "known_error": "On alloys and other crystals with few anions or none in our tests, it missed measured formation enthalpies by 0.05 eV per atom and volumes by 1.5% on average. Its competing phases and elements may have used any of our builds. Put on one zero, their energies agreed within 0.13 meV per atom in nine of ten, but about one magnetic run in fifty ended in another state."}, "notes": ["A learned potential took the relaxation's first steps, and DFT finished it. No distortion of lower symmetry was looked for, except any that an order of spins or orbitals brings, so the crystal may be unstable against one.", "The hull is built from a list of measured and predicted phases of these elements, in the same method. Most of those were relaxed by a learned potential and then loosely by DFT, which in a few left the potential's cell as it was.", "The states at the Fermi level are averaged over about 0.1 eV.", "The formation energy is relative to hcp Mg and hcp Zn."], "values": {"formation_energy_eV_per_atom": -0.098, "energy_above_hull_meV_per_atom": 26, "cohesive_energy_eV_per_atom": 1.69, "band_gap_eV": 0.0, "states_at_fermi_level_per_eV_per_atom": 0.28, "unenhanced_sommerfeld_coefficient_mJ_per_K2_per_mol_of_atoms": 0.66, "density_g_per_cm3": 4.2, "volume_Å3_per_atom": 17.73, "magnetic_order": "none", "dimensions_of_bonding": 3, "is_polar": false, "nearest_neighbours_Å": {"Zn–Zn": 2.57, "Mg–Zn": 2.82}, "neighbours": {"Mg": "7 Zn (1 at 2.82 and 6 at 2.86 Å) and 6 Mg (2 at 3.15 and 4 at 3.23 Å)", "Zn": "4 Zn (2 at 2.57 and 2 at 3.15 Å) and 7 Mg (1 at 2.82 and 6 at 2.86 Å)"}, "lowest_mixture_of_other_formulas": [{"formula": "MgZn2", "space_group": "P6_3/mmc", "share_of_atoms": 0.75, "formation_energy_eV_per_atom": -0.165, "structure_is_from": "the Materials Project"}, {"formula": "Mg", "share_of_atoms": 0.25}], "energy_above_that_mixture_meV_per_atom": 26}, "measured": ["Measured on MgZn (oP4 (AuCd type), Pmma): band gap 0 eV (a metal, no gap).", "Measured on MgZn (phase not stated): band gap 0 eV (metallic, no gap).", "Measured on MgZn (phase not stated): formation enthalpy -17.6 kJ/mol.", "Measured on MgZn (phase not stated): formation enthalpy -4 kcal/mol (298 K)."], "structure": {"cell": {"a": 3.152, "b": 10.401, "c": 4.328}, "sites": [["Mg", "4c", 0, 0.1628, 0.25], ["Zn", "4c", 0, 0.4337, 0.25]], "relaxed_in": "r²SCAN", "before_relaxation": {"source": "a guess, made by putting other elements into another crystal's structure, and relaxing or resizing it with learned potentials", "space_group": "Cmcm", "cell": {"a": 3.149, "b": 10.367, "c": 4.327}, "sites": [["Mg", "4c", 0, 0.162, 0.25], ["Zn", "4c", 0, 0.4339, 0.25]]}}, "notes_on_the_results": {"notes": ["Another structure of this formula, one built by analogy with a form of MgCo, in space group Fd-3m, lies 23 meV per atom below the crystal. That structure has a formation energy of −0.121 eV per atom and 17.7 Å³ per atom, and is listed with 24 atoms in its primitive cell. On its own mesh of k-points, that structure's gap is zero in r²SCAN.", "The relaxed crystal is itself among the listed phases, one built by analogy with a form of CaZn.", "No lower state came from starting with parallel spins."]}, "run_times": {"relaxation_and_ground_state": ["The learned potential PET-MAD, first guess at the structure, which DFT may not use (4 atoms): 13 s on 4 vCPUs (AMD EPYC).", "r²SCAN single point, 4 runs (4 atoms): from 6 s (144 k-points, spin-polarised) to 9 s (480 k-points, spin-polarised, light settings) on 4 vCPUs (AMD EPYC), summing to 31 s.", "r²SCAN relaxation (4 atoms, 560 k-points, 5 steps): 17 s on 4 vCPUs (AMD EPYC).", "r²SCAN relaxation (4 atoms, 2,940 k-points, 6 steps): 13 s on 16 vCPUs (AMD EPYC).", "r²SCAN single point with band energies (4 atoms, 648 k-points, bands at 490 k-points): 12 s on 4 vCPUs (AMD EPYC).", "Together these used 8.3 vCPU-minutes."]}}